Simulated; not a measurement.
{"subject": "Segregation of Cu in place of Al to the Σ3 (112)[1-10] symmetric tilt boundary of RuAl (CsCl type)", "series": ["Guests in place of Al at the Σ3 (112)[1-10] symmetric tilt boundary of RuAl (CsCl type), in which the guest changes", "Cu in place of Al at the grain boundaries of RuAl (CsCl type), in which the boundary changes"], "method": "Plane-wave PAW r²SCAN, at a cutoff of 450 eV, with no spin–orbit coupling, zero-point energy or entropy. The periodic cell has 176 sites and one guest for every 0.87 nm² of the boundary, 9.9 Å from its images. Its size is fixed, and its second boundary, whose atoms are held, is 13.5 Å away. The learned potential PET-MAD proposed forms at the boundary from 30 starts. r²SCAN relaxed 4 of those forms, mostly the likeliest to be lowest. The perfect crystal, in a cell of 128 sites, was searched likewise. Throughout, the perfect crystal included, the guest replaces one Al atom. It may prefer another sort of site, which isn't compared here. A guest beside a vacancy wasn't tried, and a large one may lie lower there. Relaxations ran to 0.015 eV/Å, looser than the program's default, on 4 k-points with a Gaussian smearing of 0.25 eV. Each energy is a single point on 24 k-points, at a smearing of 0.15 eV, with a search for lower electronic states, extrapolated to no smearing. In those the program solves a few k-points and interpolates to the rest, which isn't its default, and the search's trials take a coarser mesh. The other cells' meshes are about as dense. The other methods are such single points on r²SCAN's lowest structures, scaled to their own volume of RuAl: PBEsol (360 eV, lengths × 0.9975) and RPBE (360 eV, lengths × 1.0131). Neighbours are an element's atoms up to 1.25 times as far as its nearest. A segregation energy is a form's energy less that of the guest's lowest form in the perfect crystal, so a negative one means that the boundary binds it. Whether the guest would dissolve or precipitate isn't tested.", "known_errors": "In our tests on 6 cases in conducting compounds, twice the area moved the lowest segregation energy by 0.03 eV on average (3% of the mean size, and at most 0.05 eV), and the change in the work of separation by 0.02 eV on average (2% of the mean size, and at most 0.03 eV). Harder searches on other potentials found a form over 0.05 eV lower, in the bulk or at the boundary, in 1 of 20 random cases, and on the faces in 1 of 20. The wider cells were of NiAl, RuAl and TiN, the searches were in those, ZrN and TaN, and neither had a silicide or an antisite.", "lab_check": "Too few measurements could be compared to pass or fail our segregation energies in conducting compounds. Against the only one, a loosely measured free energy in NiAl, r²SCAN bound the guest too strongly, by 438% of the measured size.", "clean_boundary": {"method": "r²SCAN", "crystal": "CsCl type", "sigma": 3, "disorientation_deg": 60.0, "energy_J_m2": 0.633, "excess_volume_A": 0.14, "work_of_separation_J_m2": 4.86, "roomiest_hole_radius_A": 1.87, "roomiest_hole_radius_in_the_bulk_A": 1.67, "repeat_in_coincidence_cells": 1, "found_by": "A search of 1,492 trials on interatomic potentials, ranked by the learned PET-MAD, varied the grains' slide, the boundary's number of atoms and its repeat, at the crystal's composition. r²SCAN relaxed the lowest candidates, and this is the lowest of those that ended soundly, or the simplest that ties with it."}, "doubts": ["Some of these results are doubtful; see the notes after them."], "in_the_perfect_crystal": [{"form": "in place of Al", "r²SCAN": {"site_without_the_guest": {"neighbours": "8 Ru at a mean 2.58 Å and 6 Al at a mean 2.98 Å", "Voronoi_volume_A3": 13.3}, "guest_to_neighbours_A": {"Ru": [2.56, 2.56, 2.56, 2.56, 2.56, 2.56, 2.56, 2.56], "Al": [2.99, 2.99, 2.99, 2.99, 2.99, 2.99]}, "guest_Voronoi_volume_A3": 13.0, "largest_move_of_the_host_A": 0.02, "guest_Bader_charge_e": 0.07, "guest_Hirshfeld_moment_muB": 0.0}, "PBEsol": {"guest_Hirshfeld_moment_muB": 0.0}, "RPBE": {"guest_Hirshfeld_moment_muB": 0.0}}], "at_the_boundary": [{"form": "in place of Al, on the plane (the roomiest site)", "such_places_per_nm2": 4.59, "note": "The guest has moved to a site of the host's other element, or that element has taken its own, so this is more than one defect.", "r²SCAN": {"site_without_the_guest": {"neighbours": "8 Ru at a mean 2.61 Å and 6 Al at a mean 3.04 Å", "Voronoi_volume_A3": 13.8}, "guest_off_that_site_A": 2.66, "guest_to_neighbours_A": {"Al": [2.59, 2.67, 2.67, 2.72, 2.72, 2.72, 2.72], "Ru": [2.65, 2.91, 2.91, 2.91, 2.91, 3.0, 3.0]}, "guest_Voronoi_volume_A3": 14.3, "largest_move_of_the_host_A": 2.59, "guest_Bader_charge_e": -0.54, "guest_Hirshfeld_moment_muB": 0.0, "segregation_energy_eV": -1.09}}, {"form": "in place of Al, 1.4 Å from the plane", "such_places_per_nm2": 9.18, "r²SCAN": {"site_without_the_guest": {"neighbours": "7 Ru at a mean 2.59 Å and 6 Al at a mean 2.92 Å", "Voronoi_volume_A3": 13.7}, "guest_to_neighbours_A": {"Al": [2.54, 2.89, 2.89, 3.02, 3.02, 3.02], "Ru": [2.56, 2.56, 2.57, 2.57, 2.61, 2.64, 2.65]}, "guest_Voronoi_volume_A3": 13.4, "largest_move_of_the_host_A": 0.07, "guest_Bader_charge_e": -0.11, "guest_Hirshfeld_moment_muB": 0.01, "segregation_energy_eV": -0.35}, "PBEsol": {"guest_Hirshfeld_moment_muB": 0.0}, "RPBE": {"guest_Hirshfeld_moment_muB": 0.0}}, {"form": "in place of Al, on the plane (the roomiest site)", "such_places_per_nm2": 4.59, "r²SCAN": {"site_without_the_guest": {"neighbours": "8 Ru at a mean 2.61 Å and 6 Al at a mean 3.04 Å", "Voronoi_volume_A3": 13.8}, "guest_to_neighbours_A": {"Ru": [2.53, 2.56, 2.56, 2.58, 2.61, 2.61, 2.61, 2.62], "Al": [2.96, 2.96, 2.96, 2.97, 3.16, 3.17]}, "guest_Voronoi_volume_A3": 13.5, "largest_move_of_the_host_A": 0.05, "guest_Bader_charge_e": 0.04, "guest_Hirshfeld_moment_muB": 0.0, "segregation_energy_eV": -0.16}}, {"form": "in place of Al, 2.5 Å from the plane (the tightest site)", "such_places_per_nm2": 9.18, "r²SCAN": {"site_without_the_guest": {"neighbours": "8 Ru at a mean 2.59 Å and 6 Al at a mean 3.00 Å", "Voronoi_volume_A3": 13.4}, "guest_to_neighbours_A": {"Ru": [2.55, 2.56, 2.56, 2.58, 2.58, 2.58, 2.58, 2.59], "Al": [2.94, 2.94, 2.98, 3.03, 3.03, 3.1]}, "guest_Voronoi_volume_A3": 13.2, "largest_move_of_the_host_A": 0.03, "guest_Bader_charge_e": 0.06, "guest_Hirshfeld_moment_muB": 0.0, "segregation_energy_eV": -0.13}}], "lowest_form": {"segregation_energy_eV": {"r²SCAN": -0.35, "PBEsol": -0.33, "RPBE": -0.34}, "agreement": "The methods agree on the sign. In r²SCAN, PBEsol and RPBE the boundary binds the guest. They span 0.02 eV, or 6% of the largest."}, "cohesion": {"method": "The cell is parted at the weakest cut that was found for the clean boundary (others may be as weak) by 13 Å of vacuum, with a dipole correction, and relaxed. The change in the work of separation is the guest's energy on the faces less that in its lowest form at the boundary (Rice and Wang's measure), so a positive one strengthens it and a negative one embrittles it. This is ideal brittle parting, with no plasticity, and it matters only as far as the guest gathers there. r²SCAN relaxed 3 of the potential's forms on the faces.", "lab_check": "Too few measurements could be compared to pass or fail our changes to cohesion in conducting compounds. r²SCAN had the right sign for 0 of 2 guests that mechanical tests find to strengthen NiAl's boundaries, or for 2 of 2 with the guest left where the cut finds it. No other compound was checked.", "doubts": ["Some of these results are doubtful; see the notes after them."], "with_the_guest_in_its_lowest_form_on_or_just_under_either_face": {"form": "in place of Al, in the outermost plane of a face that ends in Al and Ru", "r²SCAN": {"site_without_the_guest": {"neighbours": "5 Ru at a mean 2.56 Å and 3 Al at a mean 2.90 Å"}, "guest_to_neighbours_A": {"Ru": [2.47, 2.57, 2.58, 2.62, 2.62], "Al": [2.86, 2.86, 3.11]}, "largest_move_of_the_host_A": 0.12, "guest_Bader_charge_e": -0.04, "guest_Hirshfeld_moment_muB": 0.15, "change_in_work_function_eV": 0.02, "segregation_energy_eV": -0.6}, "PBEsol": {"guest_Hirshfeld_moment_muB": 0.0}, "RPBE": {"guest_Hirshfeld_moment_muB": 0.05}, "change_in_work_of_separation_eV_per_guest": {"r²SCAN": -0.25, "PBEsol": -0.09, "RPBE": -0.24}, "at_this_coverage": {"r²SCAN": {"J_m2": -0.05, "percent_of_the_clean_work": -0.9}}, "agreement": "The methods agree on the sign. In r²SCAN, PBEsol and RPBE it lowers the work of separation of the boundary. They span 0.16 eV, or 64% of the largest."}, "with_the_guest_left_where_that_cut_finds_it": "the same form", "notes_on_the_results": {"doubts": ["In r²SCAN, on the faces, the cell without the guest is magnetic, which may be an artefact."]}}, "structure": {"about": "The lowest form at the boundary, relaxed in r²SCAN, in Å, from the guest outwards. The boundary is normal to z.", "cell": [[8.437, 5.167, 0.0], [-8.437, 5.167, 0.0], [0.0, 0.0, 27.069]], "atoms": "Cu 0.00 0.00 0.00; Al 0.00 -0.05 2.54; Ru 0.00 -2.56 -0.03; Ru 0.00 2.56 -0.05; Ru -2.10 0.85 -1.22; Ru 2.10 0.85 -1.22; Ru 0.00 -0.89 -2.45; Ru 2.13 -1.00 1.22; Ru -2.13 -1.00 1.22; Al 2.09 1.57 1.22; Al -2.10 1.57 1.23; Al 0.00 1.67 -2.52; Al 2.12 -1.73 -1.29; Al -2.12 -1.73 -1.29; Ru 0.00 2.56 2.48; Ru 0.00 -2.63 2.49; Al 4.22 -0.04 -0.14; Al -4.22 -0.04 -0.14; Al -2.11 3.44 -1.29; Al 2.11 3.44 -1.29; Al -2.10 -0.03 -3.69; Al 2.11 -0.03 -3.69; Al 0.00 -3.49 -2.51; Ru -2.10 0.84 3.68; Ru 2.11 0.84 3.68; Al 2.11 -3.59 1.23; Al -2.12 -3.59 1.23; Al 2.11 -1.75 3.73; Al -2.11 -1.75 3.73; Ru 4.20 2.56 -0.04; Ru -4.21 2.56 -0.04; Ru 0.00 4.26 -2.50; Al -4.22 -0.05 2.58; Al 4.22 -0.05 2.58; Ru -2.11 2.54 -3.70; Ru 2.11 2.54 -3.70; Ru -4.22 -0.91 -2.51; Ru 4.22 -0.91 -2.51; Ru 0.00 0.79 -4.93; Ru 2.11 -2.62 -3.70; Ru -2.10 -2.62 -3.70; Ru 0.00 -0.93 4.94; Al 0.00 5.14 -0.12; Al -4.22 1.66 -2.52; Al 4.22 1.66 -2.52; Al 0.00 -1.78 -4.92; Al 0.00 1.65 4.97; Al 2.11 3.42 3.74; Al -2.11 3.42 3.74; Ru 4.21 2.56 2.47; Ru -4.21 2.56 2.47; Al 0.00 5.11 2.59; Al 0.00 3.38 -4.94; Al 0.00 -3.52 4.98; Al 2.10 -0.05 6.14; Al -2.11 -0.05 6.14; Ru -6.33 0.86 -1.22; Ru 6.33 0.86 -1.22; Ru 6.33 -0.99 1.23; Ru 0.00 4.24 4.96; Ru -6.33 -0.99 1.23; Ru -4.22 0.80 -4.94; Ru 4.22 0.80 -4.94; Ru 2.11 -0.90 -6.13; Ru -2.11 -0.90 -6.13; Ru 4.22 -0.93 4.96; Ru -4.22 -0.93 4.96; Ru 0.00 -4.36 -4.93; Al -2.11 1.69 -6.13; Al 2.11 1.69 -6.13; Al -4.22 1.65 4.96; Al 4.22 1.65 4.96; Al 4.22 -1.79 -4.94; Al -4.22 -1.79 -4.94; Ru -2.11 2.53 6.15; Ru 2.11 2.53 6.15; Ru -2.11 -2.64 6.15; Ru 2.11 -2.64 6.15; Al -6.33 -0.03 -3.69; Al 6.33 -0.03 -3.69; Al 2.11 -3.48 -6.13; Al -2.11 -3.48 -6.13; Ru -6.33 0.84 3.68; Ru 6.33 0.85 3.68; Al 0.00 -0.07 -7.38; Ru 0.00 0.79 7.39; Al 0.00 -1.80 7.39; Ru 0.00 2.52 -7.37; Ru 0.00 -2.64 -7.37; Al 0.00 3.37 7.39; Al 4.22 -0.07 -7.38; Al -4.22 -0.07 -7.38; Ru 4.22 0.79 7.39; Ru -4.22 0.79 7.39; Ru 0.00 -4.38 7.40; Al -4.22 -1.80 7.39; Al 4.22 -1.80 7.40; Al 6.33 -0.05 6.14; Al -6.33 -0.05 6.14; Ru 6.33 -0.90 -6.13; Ru -6.33 -0.90 -6.13; Ru -2.11 0.82 -8.57; Ru 2.11 0.82 -8.57; Ru -4.22 2.53 -7.37; Ru 4.22 2.53 -7.37; Ru 2.11 -0.91 8.59; Ru -2.11 -0.91 8.59; Al 0.00 5.10 -7.38; Al 2.11 -1.76 -8.56; Al -2.11 -1.76 -8.56; Al 2.11 1.68 8.59; Al -2.11 1.68 8.59; Al 2.11 3.40 -8.56; Al -2.11 3.40 -8.56; Al 2.11 -3.49 8.59; Al -2.11 -3.49 8.59; Al 0.00 -0.07 9.84; Ru 0.00 -0.96 -9.85; Al 0.00 1.63 -9.79; Ru 0.00 2.52 9.83; Ru 0.00 -2.65 9.83; Al 0.00 -3.54 -9.78; Ru -6.33 0.82 -8.57; Ru 6.33 0.82 -8.57; Al -4.22 -0.07 9.84; Al 4.22 -0.07 9.84; Ru -6.33 -0.91 8.59; Ru 6.33 -0.91 8.59; Ru 0.00 4.21 -9.85; Ru 4.22 -0.96 -9.85; Ru -4.22 -0.96 -9.85; Al 4.22 1.63 -9.79; Al -4.22 1.63 -9.79; Ru 4.22 2.52 9.83; Ru -4.22 2.52 9.83; Al 0.00 5.09 9.84; Al -2.11 -0.07 -10.94; Al 2.11 -0.07 -10.94; Ru -2.11 0.81 11.02; Ru 2.11 0.81 11.02; Al 2.11 -1.77 11.02; Al -2.11 -1.77 11.02; Ru -2.11 2.50 -11.05; Ru 2.11 2.50 -11.05; Ru -2.11 -2.67 -11.05; Ru 2.11 -2.67 -11.05; Al 2.11 3.40 11.02; Al -2.11 3.40 11.02; Ru 0.00 0.88 -12.31; Ru 0.00 -0.96 12.31; Al 0.00 1.63 12.24; Al 0.00 -1.69 -12.31; Al -6.33 -0.07 -10.94; Al 6.33 -0.07 -10.94; Ru 6.33 0.81 11.02; Ru -6.33 0.81 11.02; Al 0.00 -3.54 12.24; Al 0.00 3.48 -12.31; Ru 0.00 4.20 12.31; Ru 0.00 -4.29 -12.31; Ru -4.22 0.88 -12.31; Ru 4.22 0.88 -12.31; Ru 4.22 -0.96 12.31; Ru -4.22 -0.96 12.31; Al -4.22 1.63 12.24; Al 4.22 1.63 12.24; Al -4.22 -1.69 -12.31; Al 4.22 -1.69 -12.31; Al -2.11 -0.07 13.40; Al 2.11 -0.07 13.40; Ru -2.11 2.50 13.51; Ru 2.11 2.50 13.51; Ru -2.11 -2.67 13.51; Ru 2.11 -2.67 13.51; Al -6.33 -0.07 13.40; Al 6.33 -0.07 13.40"}, "notes_on_the_results": {"doubts": ["A form at the boundary that relaxed about 0.8 eV lower isn't counted, since in it the guest or a host's atom moved to the other element's site.", "In r²SCAN, at the boundary, the cell without the guest is magnetic, which may be an artefact."]}, "run_times": ["relaxations with the learned potential PET-MAD, which propose the guest's sites, 3 runs (128 to 176 atoms): 56 to 224 s each on 16 vCPUs (AMD EPYC).", "r²SCAN relaxation, 9 runs (128 to 176 atoms): 93 to 322 s each on 8 vCPUs (AMD EPYC).", "r²SCAN single point, with a search for lower electronic states, in the DFT code (128 atoms): 162 s on 16 vCPUs (AMD EPYC).", "r²SCAN single point, with a search for lower electronic states, in the DFT code, 8 runs (128 to 176 atoms): 31 to 104 s each on one H200.", "PBEsol stresses of the perfect crystal, for its lattice, in the DFT code (2 atoms): 5 s on 16 vCPUs (AMD EPYC).", "PBEsol single point, with a search for lower electronic states, in the DFT code, 5 runs (128 to 176 atoms): 17 to 31 s each on one H200.", "RPBE stresses of the perfect crystal, for its lattice, in the DFT code (2 atoms): 5 s on 16 vCPUs (AMD EPYC).", "RPBE single point, with a search for lower electronic states, in the DFT code, 4 runs (128 to 176 atoms): 23 to 37 s each on one H200.", "RPBE single point, with a search for lower electronic states, in the DFT code, 2 runs (128 to 176 atoms): 21 to 40 s each on one H100.", "r²SCAN relaxation, 5 runs (176 atoms): 25 to 36 s each on one H200.", "PBEsol single point, with a search for lower electronic states, in the DFT code (176 atoms): 31 s on one H100."]}